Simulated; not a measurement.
{"formula": "YSbO4", "space_group": "P2_1/c", "property": "dielectric response", "method": {"name": "r²SCAN perturbation theory, at 0 K", "program": "dft", "known_error": "In our tests against measurements, in r²SCAN, electronic permittivities of main-group and closed-shell compounds were typically 4% too high (65 crystals), and static ones under 20 were 4% off (85, mostly measured at room temperature)."}, "notes": ["The indices and the reflectance, at normal incidence, hold well below the gap and above the vibrations, and the polarisability is by Clausius and Mossotti's relation. A single permittivity is a mean over directions, and the single index and the reflectance follow from the mean electronic permittivity. The principal indices are listed lowest first, and the birefringence is their spread.", "Tensors have x along a and y in the plane of a and b, and a Born tensor is that of the atom at its site's listed position, with a row for each direction of the field. An element's sites are numbered in the structure's order.", "The listed frequencies are harmonic, at Γ and transverse, with each degenerate set given once. Stability away from Γ wasn't calculated.", "The values leave out spin–orbit coupling.", "The remaining notes are on the crystal's structure and ground state.", "The gap in r²SCAN is typically 20 to 30% too narrow, by our tests."], "caution": "Some of these results are doubtful; see the notes after them.", "values": {"static_permittivity": 14.7, "electronic_permittivity": 4.02, "ionic_permittivity": 10.6, "refractive_index": 2.0, "principal_refractive_indices": [1.972, 2.016, 2.025], "birefringence": 0.053, "reflectance_below_the_gap": 0.112, "electronic_polarisability_Å3_per_formula_unit": 8.97, "static_permittivity_tensor": [[14.9, 0, 1.8], [0, 15.5, 0], [1.8, 0, 13.6]], "electronic_permittivity_tensor": [[3.92, 0, 0.06], [0, 4.1, 0], [0.06, 0, 4.04]], "born_charges_e": [{"site": "Y", "mean": 3.88, "tensor": [[3.68, 0.21, -0.01], [-0.01, 4.1, 0.06], [-0.05, 0.03, 3.85]]}, {"site": "Sb", "mean": 4.93, "tensor": [[4.73, -0.2, 0.08], [0.32, 4.99, -0.11], [0.07, 0.54, 5.09]]}, {"site": "O1", "mean": -2.31, "tensor": [[-2.64, 0.02, -0.19], [0, -2.31, 0.26], [-0.09, 0.27, -1.97]]}, {"site": "O2", "mean": -2.23, "tensor": [[-1.77, 0.29, -0.06], [0.31, -2.47, 0.37], [-0.05, 0.4, -2.47]]}, {"site": "O3", "mean": -2.17, "tensor": [[-1.52, -0.33, 0.25], [-0.34, -1.97, -0.14], [0.17, -0.01, -3.02]]}, {"site": "O4", "mean": -2.1, "tensor": [[-2.49, -0.65, -0.07], [-0.5, -2.34, -0.38], [-0.05, -0.35, -1.47]]}], "infrared_active_frequencies_cm-1": [102, 128, 160, 169, 192, 192, 223, 224, 227, 234, 238, 285, 291, 294, 306, 313, 339, 363, 397, 421, 429, 456, 460, 490, 524, 566, 582, 632, 683, 689, 717, 744, 781], "permittivity_that_each_adds": [0.76, 1.89, 1.04, 0.55, 0.3, 0.07, 0.0, 0.01, 0.07, 0.2, 0.0, 0.43, 0.47, 0.68, 0.25, 0.02, 0.1, 1.09, 0.36, 0.04, 0.49, 0.32, 0.56, 0.16, 0.21, 0.18, 0.0, 0.04, 0.09, 0.17, 0.05, 0.02, 0.01], "other_optical_frequencies_cm-1": [84, 107, 122, 124, 149, 162, 176, 182, 198, 198, 205, 249, 250, 289, 301, 316, 329, 344, 371, 383, 387, 401, 437, 456, 483, 484, 503, 542, 556, 571, 626, 667, 692, 699, 732, 773], "highest_polar_longitudinal_frequency_cm-1": 796}, "structure": {"cell": {"a": 7.585, "b": 5.345, "c": 7.482, "beta": 98.85}, "sites": [["Y", "4e", 0.1457, 0.2253, 0.3903], ["Sb", "4e", 0.3368, 0.7313, 0.1935], ["O", "4e", 0.1144, 0.5237, 0.1745], ["O", "4e", 0.1776, 0.0095, 0.1203], ["O", "4e", 0.3304, 0.6213, 0.9395], ["O", "4e", 0.4338, 0.0929, 0.8068]], "relaxed_in": "r²SCAN", "starting_structure": "a calculated one from the Alexandria database"}, "ground_state": {"method": "r²SCAN", "program": "dft", "energy_above_hull_meV_per_atom": 0, "magnetic_order": "none"}, "notes_on_the_results": {"notes": ["The k-mesh may be coarse for the vibrations. It wasn't refined further, since a small error in their forces would change the static permittivity by under 4%.", "Of the 10.6 that the ions add to the mean permittivity, 1.89 comes from the vibration at 128 cm⁻¹ (kinetic energy 44% Y, 43% O and 13% Sb), 1.09 from that at 363 cm⁻¹ (91% O) and 1.04 from that at 160 cm⁻¹ (54% O, 31% Y and 14% Sb). The lowest vibration that adds 0.1 or more is at 102 cm⁻¹ (67% Y and 32% O), and adds 0.76. The polar vibrations' mean frequency, weighted by what each adds and taken over inverse squares, is 186 cm⁻¹.", "The lowest optical vibration's kinetic energy is 62% Y, 20% Sb and 18% O, and the highest one's 98% O.", "The structure's symmetry forbids piezoelectricity."]}, "run_times": {"this_property": ["r²SCAN DFPT Γ-point phonons, permittivity and Born charges with their ground state (24 atoms, 32 k-points, further k-points of its own for the field's response): 1.8 min on 16 vCPUs (Intel Xeon)."]}}